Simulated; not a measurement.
{"formula": "Co3Ir2", "space_group": "R-3m", "property": "optical response and colour of a metal", "method": {"name": "r²SCAN", "program": "dft", "known_error": "In our tests on 21 metals, its reflectance near 633 nm missed the measured one by 4 percentage points in the median, but by 19 to 28 in copper, TiN and AuAl₂, and in an earlier test by 38 in VN."}, "notes": ["The spectrum is that of independent particles, without local fields or spin–orbit coupling. The free electrons' damping isn't calculated, but taken as 0.1 eV. The transitions between bands are smeared by 0.1 eV, and their lifetimes, which would smooth peaks and dips, are left out.", "A reflectance is a flat surface's at normal incidence, and the colour is that of its mirror reflection in daylight. They and ε are means over polarisations. The film is free-standing and has that mean ε, and the sunlight is AM1.5G. The sphere is far smaller than the wavelength, and a value for a range is a mean over photon energy.", "These are the figures of the magnetic order that is given, and can change much with that order. The plasma energy and colour can be far off if the moments are false.", "The lowest plasmon is taken as the first energy at which ε₁ rises through zero with an ε₂ under 2, or under 5 if that zero is sharp.", "The remaining notes are on the crystal's structure and ground state.", "r²SCAN puts the magnetic metals Cr, Fe and Co too low in energy beside many of their compounds, so one that has been made can seem unstable, most of all where that element is among its competing phases.", "r²SCAN can give a metal moments that are too large, or that the real one lacks, and can choose the wrong order."], "structure": {"cell": {"a": 2.636, "c": 31.312}, "sites": [["Co", "3a", 0, 0, 0], ["Co", "6c", 0, 0, 0.1974], ["Ir", "6c", 0, 0, 0.4008]], "relaxed_in": "r²SCAN", "starting_structure": "a calculated one from the Alexandria database"}, "values": {"unscreened_plasma_energy_of_free_electrons_eV": 6.53, "least_unscreened_plasma_energy_over_polarisations_eV": 5.19, "polarisation_of_plasmon_and_onset": "across c", "lowest_plasmon_eV": null, "interband_onset_eV": null, "reflectance_percent": {"450 nm": 63, "550 nm": 66, "633 nm": 70, "650 nm": 71}, "permittivity_at_633_nm": {"ε1": -16, "ε2": 27}, "interband_ε2": {"0.5 eV": 91, "0.75 eV": 56, "1 eV": 51, "1.25 eV": 45, "1.5 eV": 41, "2 eV": 25, "3 eV": 18, "5 eV": 6.3}, "plasmonic_quality_−ε1/ε2_at_633_nm": 0.58, "colour_CIELAB": {"L*": 85, "a*": 2, "b*": 3, "C*": 4}, "sunlight_absorbed_by_an_opaque_piece_percent": 28, "daylight_through_a_10_nm_film_percent": 17, "width_of_hyperbolic_range_eV": 0.0, "absorption_of_a_small_sphere_in_water_um2_per_um3": {"400 to 700 nm": 11, "700 to 1350 nm": 2.8}, "mean_interband_ε2_from_800_to_2500_nm": 52}, "ground_state": {"method": "r²SCAN", "program": "dft", "energy_above_hull_meV_per_atom": 58, "magnetic_order": "ferromagnetic"}, "notes_on_the_results": {"notes": ["The free electrons' plasma energy is 6.53 eV (7.1 across c and 5.2 along c). The plasmon is given for light polarised across c, where the crystal conducts best. That polarisation's ε₁ first rises through zero at 9.10 eV, but with an ε₂ of 3.9 that is too damped to count as a plasmon. With such a loss a zero counts only if its width is under a fifth of its energy, and this one's width is more than that energy. That polarisation has no plasmon up to 24 eV.", "For light polarised across c, the ε₂ of the transitions between bands is already over 1 at 0.3 eV, the lowest energy that is looked at, so no onset is given.", "The absorption of a small sphere of it in water has no strong, clear peak between 0.5 and 5 eV, but rises to 82 μm² per μm³ by 5 eV. The sphere's plasmon needs ε₁ near −3.5 and a small ε₂."]}, "run_times": {"this_property": ["r²SCAN single point with independent-particle optics (5 atoms, 1,600 k-points, 96 bands, k·p interpolation between the k-points, spin-polarised): 2.6 min on 4 vCPUs (AMD EPYC)."]}}